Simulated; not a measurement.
{"step": "SiHF2* → SiHF* + F*", "face": "CoSi₂(111)", "about": "Part of a network of reactions for the thermal atomic layer deposition of CoSi2 on itself. The slab was cut from the crystal at rev-vdW-DF2's lattice (a = 5.349 Å), and is 10.7 Å thick, with its lowest 50% of atoms held and Si outermost. In rev-vdW-DF2 it had the lowest surface energy of 18 endings of 9 low-index faces that aren't polar, each in its smallest cell, at chemical potentials midway between those of the film's equilibria with its two neighbouring solids. In rev-vdW-DF2's tests of this slab with Cl, CO and an adatom, a finer k-mesh than the energies' moved an energy of adsorption by up to 0.02 eV (1.6%), a wider cell (where the site was the same) by 0.01 eV (1.2%), and more held layers by 0.09 eV (7.5%), where the percentages are of those energies' mean size.", "method": "Plane-wave PAW DFT in our DFT code. rev-vdW-DF2 made the structures and vibrations, from starts that learned potentials proposed, and r²SCAN+rVV10, optB88-vdW and RPBE are single points on those structures. optB88-vdW is close kin to rev-vdW-DF2, so their agreement shows little, and RPBE has no dispersion, so it binds large fragments too weakly. A star marks what is adsorbed. Each fragment is alone in its cell on a clean face, where a film that grows is crowded and rough. Energies are electronic, with no zero-point energy unless they say so. The slab is Co36Si72, with its lowest 54 atoms held, in a cell of 1.12 nm² by 27.5 Å, with a dipole correction. Its k-mesh is 2×2 shifted for structures and 3×3 shifted for energies, which are extrapolated from a Gaussian smearing of 0.2 eV. Each energy had a search for lower electronic states. rev-vdW-DF2's also tested for a magnet, and the other methods have spin only where it found one. Wavenumbers are with the slab held still, so by the reduced mass the stretch of a bond to one of its atoms is too low, by up to about half where that atom is much the lighter. Reactants and products are each at their lowest found, and apart, from runs that aren't among those timed here. Atoms count as bonded within 1.22 times the sum of their covalent radii plus 0.1 Å, and hollows of different stacking aren't told apart.", "search": "The learned potential PET-MAD began 18 scans and 40 guesses with the bonds half made, and refined the lowest, which it also tried at 24 other places. Another learned potential climbed from 32 copies of the lowest tops. DFT tried 2 of the lowest paths, and a lower one may exist. Moves between sites and conformers are taken to be faster than the step. One calculator jumped between all these structures, which is the likely cause of any warning on its trajectory's energy.", "known_errors": ["Against 15 barriers of small molecules on Ru, Rh, Ir and NiAl, derived from measurements (three are those of functionals that match molecular beams, one of them RPBE), the mean absolute error was 0.41 eV (46% of the mean size) in rev-vdW-DF2, 0.50 (55%) in r²SCAN+rVV10, 0.35 (39%) in optB88-vdW and 0.16 (18%) in RPBE. On average rev-vdW-DF2 put the 7 from the gas 0.56 eV (77%) too low, the 5 splittings on the surface 0.29 eV (31%) too low and the 3 recombinations 0.28 eV (22%) too high. In rev-vdW-DF2, 29 differences between them of over 0.2 eV (0.87 on average) were 58% off, and 86% had the right sign. So rev-vdW-DF2 missed our pass mark (0.2 eV and 25%, with differences under 50% off and 85% right in sign). RPBE met it. Trends between faces are barely tested. No measured case had a halogen, a precursor or a large ligand, or was on Mo or a silicide.", "A random 162 steps were searched again on PET-MAD alone, about three times as hard and from another seed. In rev-vdW-DF2 its top was over 0.1 eV lower (about 14% of a typical barrier) in 24, and that much higher in 11. Only 10 of the lower ones were converged saddles that lead to the products, and those were at most 0.5 eV lower.", "As a test of the program alone, VASP made r²SCAN+rVV10 single points on the same structures for 1099 steps of smaller fragments without spin. Its barriers differed from our DFT code's by a mean 0.004 eV (0.6% of their mean size), and by at most 0.03."], "outcome": "The top is a saddle that was converged on DFT's forces, with a negative curvature along its mode. DFT relaxations from its two sides gave the structures before and after it. Those could stop at 0.05 eV/Å, so either may be a shelf and no true minimum.", "top_above_the_reactants_eV": {"rev-vdW-DF2": 0.47, "r²SCAN+rVV10": 0.47, "optB88-vdW": 0.51, "RPBE": 0.51, "range": "0.04 eV, 8% of their mean size (0.04 eV without RPBE)"}, "reaction_energy_eV": {"rev-vdW-DF2": 0.27, "r²SCAN+rVV10": 0.18, "optB88-vdW": 0.31, "RPBE": 0.26, "range": "0.13 eV, 51% of their mean size (0.13 eV without RPBE)", "signs": "agree"}, "rates": {"about": "By transition-state theory, at kT/h over the highest in free energy of the top and the two sides, with no tunnelling, diffusion or count of equivalent paths. Where two fragments meet, a constant is per site, and is to be multiplied by both coverages. The adsorbate's atoms vibrate harmonically on a rigid slab, with imaginary modes and those under 50 cm⁻¹ raised to that, which understates the entropy of what is loosely bound.", "°C": [200, 300, 400], "forward": {"rev-vdW-DF2_zero_point_change_to_the_top_eV": -0.03, "rev-vdW-DF2_prefactor_over_the_top_at_300_°C_per_s": "2.1e+12", "log10_rate_constant_per_s": {"rev-vdW-DF2": [7.6, 8.4, 9.0], "r²SCAN+rVV10": [7.6, 8.5, 9.1], "optB88-vdW": [7.2, 8.1, 8.8], "RPBE": [7.2, 8.1, 8.8], "range": [0.4, 0.4, 0.3], "range_without_RPBE": [0.4, 0.4, 0.3]}}, "backward": {"rev-vdW-DF2_zero_point_change_to_the_top_eV": 0.01, "rev-vdW-DF2_prefactor_over_the_top_at_300_°C_per_s": "1.5e+12", "log10_rate_constant_per_s": {"rev-vdW-DF2": [9.9, 10.3, 10.6], "r²SCAN+rVV10": [9.1, 9.6, 10.0], "optB88-vdW": [10.0, 10.4, 10.7], "RPBE": [9.5, 10.0, 10.3], "range": [0.9, 0.8, 0.7], "range_without_RPBE": [0.9, 0.8, 0.7]}}}, "in_rev-vdW-DF2": {"apart": {"SiHF2*": "Si to 1 Co and 2 Si", "F*": "F to 1 Si", "SiHF*": "Si to 1 Co and 2 Si"}, "along_the_path": {"before": {"eV_against_the_top_on_the_structures_mesh": -0.47, "parting_F1–Si2_Å": 1.62, "bonded": "Si to 1 Co and 2 Si"}, "top": {"eV_against_the_top_on_the_structures_mesh": 0.0, "parting_F1–Si2_Å": 2.26, "bonded": "F to 1 Si; Si to 1 Co and 2 Si"}, "after": {"eV_against_the_top_on_the_structures_mesh": -0.07, "parting_F1–Si2_Å": 2.86, "bonded": "F to 1 Si; Si to 1 Co and 2 Si"}}, "at_the_top": {"bonds_to_the_slab_Å": {"F1–Si(s)": [1.72], "Si2–Co(s)": [2.21], "Si2–Si(s)": [2.53, 2.68]}, "own_bonds_Å": {"F1–Si2": 2.26, "Si2–H3": 1.49, "Si2–F4": 1.61}, "bader_charge_e": -0.5, "bader_charges_e": {"F1": -0.87, "Si2": 1.84, "H3": -0.62, "F4": -0.85}, "work_function_eV": {"clean": 5.15, "with_it": 5.32}, "d_band_centre_of_the_bonded_atoms_when_clean_eV": -1.26, "largest_move_of_a_slab_atom_Å": 0.2, "wavenumbers_cm-1": "124i 65 91 134 188 214 313 491 672 791 849 2158", "structure_Å": "F1 0.00 0.00 1.81; Si2 1.39 1.77 1.63; H3 0.26 2.48 2.29; F4 2.39 1.35 2.82; Si(s) -0.08 0.13 0.10; Co(s) 1.83 1.34 -0.49; Si(s) 1.92 3.65 0.02"}}, "run_times": ["a search for a fragment's poses with the learned potential PET-MAD (112 atoms): 810 s on 16 vCPUs (AMD EPYC).", "a search for a step's saddles with the learned potential PET-MAD (112 atoms): 1,539 s on 16 vCPUs (AMD EPYC).", "rev-vdW-DF2 search for a saddle and its ends in our DFT code, with the learned potential PET-MAD choosing the steps (112 atoms): 787 s on 16 vCPUs (Intel Xeon).", "rev-vdW-DF2 relaxation of a slab in our DFT code (108 atoms): 32 s on 16 vCPUs (AMD EPYC).", "rev-vdW-DF2 single point on a slab in our DFT code, with a search for lower electronic states, 3 runs (108 to 112 atoms): 19 to 393 s each on 16 vCPUs (AMD EPYC, Intel Xeon).", "r²SCAN+rVV10 single point on a slab in our DFT code, with a search for lower electronic states, 2 runs (108 to 112 atoms): 115 to 210 s each on 16 vCPUs (AMD EPYC).", "optB88-vdW single point on a slab in our DFT code, with a search for lower electronic states, 2 runs (108 to 112 atoms): 45 to 56 s each on 16 vCPUs (AMD EPYC).", "RPBE single point on a slab in our DFT code, with a search for lower electronic states, 2 runs (108 to 112 atoms): 34 to 38 s each on 16 vCPUs (AMD EPYC).", "searches for saddles and their ends with a learned potential, and not DFT (112 atoms): 7 s on one shared H100.", "rev-vdW-DF2 force constants of an adsorbate by finite differences in our DFT code (112 atoms): 1,066 s on 16 vCPUs (Intel Xeon)."]}